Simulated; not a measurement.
{"formula": "Co(N2H5)2(SO4)2", "space_group": "P-1", "property": "relaxed structure and formation energy", "method": {"name": "r²SCAN+U+rVV10 (U = 2.3 eV on Co)", "program": "dft", "known_error": "On molecular and organic crystals with hydrogen in our tests, none with a Hubbard U, it put 14 formation energies 0.1 eV per atom below their measured enthalpies, and made volumes 5% too small, on average. Its competing phases and elements may have used one too. Put on one zero, their energies agreed within 0.13 meV per atom in nine of ten, but about one magnetic run in fifty ended in another state."}, "notes": ["The hull is built from a list of measured and predicted phases of these elements, in the same method. Most of those were relaxed by a learned potential and then loosely by DFT, which in a few left the potential's cell as it was.", "The energies of the metals with a U, and of O₂, F₂ and Cl₂, each have a shift that is fitted to measured formation enthalpies.", "The formation energy leaves out zero-point energy, which matters with so much hydrogen, and in our tests those of compounds rich in N–H bonds lay 0.06 to 0.19 eV per atom below their measured enthalpies.", "A label such as N1 counts that element's sites, in the structure's order.", "Our list of phases has no other structure of this formula, so none was compared.", "Its gap is called direct or indirect in the zone of the magnetic cell, which is twice as large as the crystal's primitive cell and folds its bands.", "In our tests on oxides, the gap in r²SCAN with a U missed measured ones by 0.5 eV on average, and was about as often too wide as too narrow.", "r²SCAN+U+rVV10 can choose the wrong magnetic order, or give one to a crystal that really has none."], "caution": "Some of these results are doubtful; see the notes after them.", "values": {"formation_energy_eV_per_atom": -0.898, "energy_above_hull_meV_per_atom": 87, "band_gap_eV": 3.67, "gap_is_direct": true, "least_direct_gap_eV": 3.67, "density_g_per_cm3": 2.51, "volume_Å3_per_atom": 8.39, "magnetic_order": "antiferromagnetic", "kind_of_order_is_decided_in_this_method": true, "net_moment_μB_per_formula_unit": 0.0, "dimensions_of_bonding": 1, "is_polar": false, "nearest_neighbours_Å": {"N–H": 1.02, "S–O": 1.48, "Co–O": 2.09}, "neighbours": {"Co": "4 O (2 at 2.09 and 2 at 2.13 Å) and 2 N at 2.12 Å [CoO₄N₂ octahedron, angles 84 to 96°]", "N1": "2 H at 1.02 and 1.03 Å (105° apart), 1 N at 1.44 Å and 1 Co at 2.12 Å (N–N–Co 116°)", "N2": "3 H (1 at 1.02 and 2 at 1.04 Å) and 1 N at 1.44 Å", "H1 and H3": "1 N at 1.02 Å, facing 1 O at 2.10 to 2.22 Å (N–H···O 138 to 140°)", "H2 and H4": "1 N at 1.03 to 1.04 Å, facing 1 O at 1.76 to 1.89 Å (N–H···O 154 to 167°)", "H5": "1 N at 1.04 Å, facing 1 O at 1.74 Å (N–H···O 155°)", "S": "4 O (3 at 1.48 and 1 at 1.49 Å)", "O1 and O4": "1 S at 1.48 to 1.49 Å and 1 Co at 2.09 to 2.13 Å (S–O–Co 129 to 140°)", "O2 and O3": "1 S at 1.48 Å"}, "lowest_mixture_of_other_formulas": [{"formula": "(NH4)2SO4", "space_group": "Pna2_1", "share_of_atoms": 0.64, "formation_energy_eV_per_atom": -0.934, "structure_is_from": "the Materials Project"}, {"formula": "CoSO4·H2O", "space_group": "C2/c", "share_of_atoms": 0.264, "formation_energy_eV_per_atom": -1.416, "structure_is_from": "the Materials Project"}, {"formula": "N2", "share_of_atoms": 0.075}, {"formula": "CoS", "space_group": "F-43m", "share_of_atoms": 0.016, "formation_energy_eV_per_atom": -0.434, "structure_is_from": "our own calculations"}, {"formula": "CoO", "space_group": "Fm-3m", "share_of_atoms": 0.005, "formation_energy_eV_per_atom": -1.216, "structure_is_from": "the Materials Project"}], "energy_above_that_mixture_meV_per_atom": 87}, "structure": {"cell": {"a": 5.322, "b": 5.729, "c": 7.25, "alpha": 92.91, "beta": 105.5, "gamma": 98.5}, "sites": [["Co", "1a", 0, 0, 0], ["N", "2i", 0.063, 0.8269, 0.2558], ["N", "2i", 0.2599, 0.6747, 0.2834], ["H", "2i", 0.1209, 0.941, 0.378], ["H", "2i", 0.108, 0.2774, 0.7376], ["H", "2i", 0.2126, 0.5471, 0.1701], ["H", "2i", 0.2778, 0.5972, 0.412], ["H", "2i", 0.4373, 0.7809, 0.2882], ["S", "2i", 0.3609, 0.7481, 0.7809], ["O", "2i", 0.1611, 0.7288, 0.8924], ["O", "2i", 0.3045, 0.529, 0.6491], ["O", "2i", 0.34, 0.9552, 0.668], ["O", "2i", 0.3708, 0.2333, 0.0844]], "relaxed_in": "r²SCAN+U+rVV10 (U = 2.3 eV on Co)", "before_relaxation": {"source": "a calculated one from the Materials Cloud three-dimensional crystals database, as copied in the data set Massive Atomic Diversity", "space_group": "P-1", "cell": {"a": 5.33, "b": 5.735, "c": 7.271, "alpha": 91.2, "beta": 106.14, "gamma": 98.24}, "sites": [["Co", "1a", 0, 0, 0], ["N", "2i", 0.0586, 0.82, 0.25], ["N", "2i", 0.2638, 0.6757, 0.2864], ["H", "2i", 0.1065, 0.9327, 0.3717], ["H", "2i", 0.1123, 0.2905, 0.7458], ["H", "2i", 0.2279, 0.5486, 0.1748], ["H", "2i", 0.2805, 0.5971, 0.4188], ["H", "2i", 0.4416, 0.7897, 0.295], ["S", "2i", 0.3624, 0.757, 0.7794], ["O", "2i", 0.172, 0.7394, 0.8984], ["O", "2i", 0.2983, 0.5376, 0.6506], ["O", "2i", 0.3343, 0.9656, 0.6615], ["O", "2i", 0.3616, 0.2298, 0.093]]}}, "notes_on_the_results": {"notes": ["One compound that might be among its lowest competing phases, Co₉S₈ (structure by analogy, space group C222, with 34 atoms in its primitive cell), went uncalculated, so the energy above the hull may be too low.", "DFT reaches this structure both by itself and after a learned potential has taken the relaxation's first steps. No distortion of lower symmetry was looked for, except any that an order of spins or orbitals brings, so the crystal may be unstable against one.", "The strongest bonds, judged by their lengths, form chains, and the shortest contact between those is H–O at 1.76 Å. Between atoms other than H it is N–O at 2.69 Å.", "The formation energy is relative to Co's fitted energy, N₂ molecules, H₂ molecules, orthorhombic S₈ and O₂'s fitted energy.", "Occupations of the d shells' natural orbitals, out of 1 for each spin, with U = 2.3 eV on Co: Co, majority 1.00 × 3, 0.99 × 2 and minority 0.99 × 2, 0.13, 0.09, 0.03.", "The electrons with a U may settle in several states, and this is the lowest that a search found in this cell."]}, "run_times": {"relaxation_and_ground_state": ["The learned potential PET-OMat, first guess at the structure, which DFT may not use (25 atoms): 15 s on 4 vCPUs (AMD EPYC).", "r²SCAN+U+rVV10 single point, 19 runs: from 7 s (25 atoms, 48 k-points, light settings) to 15 s (50 atoms, 24 k-points, spin-polarised, light settings) on 16 vCPUs (AMD EPYC), summing to 3.7 min.", "r²SCAN+U+rVV10 search for the lowest filling of the orbitals, 2 runs (25 atoms, 12 k-points, spin-polarised, light settings): 32 to 65 s each on 4 vCPUs (AMD EPYC).", "r²SCAN+U+rVV10 search for the lowest filling of the orbitals (50 atoms, 8 k-points, spin-polarised, light settings): 29 s on 16 vCPUs (AMD EPYC).", "r²SCAN+U+rVV10 relaxation, 4 runs (spin-polarised): from 18 s (25 atoms, 40 k-points, 7 steps) to 58 s (50 atoms, 96 k-points, 2 steps) on 16 vCPUs (AMD EPYC), summing to 2.4 min.", "r²SCAN+U+rVV10 single point with band energies, 3 runs (50 atoms, 96 k-points, spin-polarised): from 40 s (bands at 30 k-points) to 98 s (bands at 117 k-points) on 16 vCPUs (AMD EPYC), summing to 3.3 min.", "Together these used 2.8 vCPU-hours."]}}